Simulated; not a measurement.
{"formula": "Mg2SeS", "space_group": "P3m1", "property": "point defect", "of": {"defect": "S vacancy"}, "method": {"name": "HSE06 supercell at one k-point, with the atoms held where r²SCAN left them after a search in PBEsol, and corrected for its size", "program": "VASP 6.6.1, with our DFT code for the band gap and the permittivities, and pydefect 0.10.1 for the correction", "known_error": "Seven anion vacancies' levels were 0.5 eV from measured ones on average."}, "notes": ["Charges from +2 to −2 were calculated, in a supercell of 48 atoms whose images lie 10.6 Å apart. There, at one mean-value k-point, away from Γ, VASP relaxed 14 defect structures with PBEsol, and then, with r²SCAN, the best at each charge that the defect held. A relaxation stops, often at its first step in the second functional, once it is predicted to gain under 4 meV more in the first or 8 meV in the second, and that gain is counted. One that runs out of steps may have up to 50 meV left. The size correction (after Kumagai and Oba) uses a static permittivity of 6.4 to 7.0 by axis.", "Only the nearest neighbours are listed, so longer bonds may be left out.", "The remaining notes are on the crystal's structure and ground state.", "The gap in r²SCAN is typically 20 to 30% too narrow, by our tests."], "caution": "Some of these results are doubtful; see the notes after them.", "values": {"host_band_gap_eV": 3.86, "stable_charges": [2, 0], "transition_levels": [{"charges": "+2/0", "above_valence_band_eV": 2.16, "below_conduction_band_eV": 1.69}]}, "structure": {"cell": {"a": 4.123, "c": 6.64}, "sites": [["Mg", "1a", 0, 0, 0], ["Mg", "1b", "1/3", "2/3", 0.4769], ["Se", "1a", 0, 0, 0.6111], ["S", "1b", "1/3", "2/3", 0.1073]], "relaxed_in": "r²SCAN", "starting_structure": "a calculated one from the Open Quantum Materials Database"}, "ground_state": {"method": "r²SCAN", "program": "our DFT code", "energy_above_hull_meV_per_atom": 21, "magnetic_order": "none"}, "notes_on_the_results": {"notes": ["VASP then ran HSE06 on four of the defect's structures and on the perfect cell, with the atoms held. Those are the states that were stable in r²SCAN or might become so, and the hybrid hasn't tested any other charge. The valence-band top is the perfect cell's highest level, moved by r²SCAN's step from its k-point to the true top, and the gap of 3.9 eV is HSE06's by our DFT code.", "As the Fermi level rises through the gap, the defect's charge goes from +2 to 0. (+2/0) lies 2.16 eV above the valence-band top and 1.69 eV below the conduction-band bottom. It takes more than one electron at once (negative U), and there the charge +1 lies 0.19 eV higher. No negative state was found to be stable in the gap (though the crossing (0/−1) lies only 0.08 eV inside the conduction band).", "Counting from the valence-band top, the study from r²SCAN's energies, in the same gap, has (+2/0) at 2.15 eV.", "At a charge of +2, one Mg atom nearby moves 1.3 Å away from the site, and then has 3 Se at 2.49 Å and 1 S at 2.76 Å, while 3 other Mg atoms move 0.7 Å away from the site. At a charge of 0, its 4 nearest Mg (at first 2.45 to 2.48 Å away) move by 0.1 to 0.4 Å inwards.", "HSE06 often makes so wide a gap too narrow, by a few tenths of an eV or, in the widest, by over 2 eV, so levels may lie further from one edge or both than is given, and one just inside the true gap may be missed."]}, "run_times": {"this_property": ["Our DFT code, r²SCAN single point (4 atoms, 144 k-points): 3 s on 4 vCPUs (AMD EPYC).", "Our DFT code, HSE06 single point with band energies (4 atoms, 75 k-points, bands at 1 k-point): 10 s on 16 vCPUs (AMD EPYC).", "Our DFT code, r²SCAN single point with band energies (4 atoms, 240 k-points, bands at 4 k-points): 6 s on 4 vCPUs (AMD EPYC).", "Our DFT code, r²SCAN DFPT Γ-point phonons, permittivity and Born charges with their ground state (4 atoms, 144 k-points, further k-points of its own for the field's response): 18 s on 4 vCPUs (AMD EPYC).", "pydefect, finite-size charge corrections, 17 runs: 2 to 3 s each on 4 vCPUs, summing to 42 s.", "Its runs, timed or not, include those on the perfect crystal, and the semilocal search for the defect's structures."]}}